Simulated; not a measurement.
{"material": "amorphous SiO₂/largely crystalline HfO₂ with an oxide layer of 75% Mo and 25% Pb", "family": "dipole layers between amorphous silica and largely crystalline hafnia", "design": {"dopant": "Mo", "codopant": "Pb", "share": 25}, "added_cations_1e14_per_cm2": {"Mo": 5.44, "Pb": 1.81}, "method": "Learned potentials made this structure. NEP89 quenched the two films, and PET-MAD relaxed them, and then, with every mass set to 25 u, melted the middle of the stack at 5000 K, held it at 3200 K for 4.5 ps, cooled it to 1400 K in 9 ps and then to 100 K, and relaxed it. r²SCAN at 500 eV (PAW, Γ point, dipole correction) then relaxed it for up to 12 steps, towards 0.12 eV/Å. Atoms tagged 0 stayed where the potentials put them, and those tagged 2 moved as one body. The undoped stacks' and crystalline oxides' values were calculated beforehand in the DFT code, with the same PAW files. A threshold shift is the vacuum step of a blank, which is the same stack with a layer of HfO₂, less this stack's.", "check_against_measurements": "This method missed its check: for six elements, differences between mean shifts were 0.32 V off, where 0.25 was allowed and predicting no change gives 0.44. That supports a large change's direction, and not its size. The other quantities are unchecked. No measured shift was compared for Mo. No measured shift was compared for Pb.", "limits": "There is no silicon channel, gate metal or fixed charge, and the layer was put at the interface by hand. The potentials have no explicit long-range electrostatics. PET-MAD's energies favour large dipoles more than r²SCAN's do, so it probably exaggerates differences between layers. The slab's free faces can set its gap. The melt's height is fixed by an assumed volume for each oxide, which the added thickness mostly repeats.", "note": "This is one small glass. Its step scatters from glass to glass by 0.6 to 1.2 V, depending on the layer, so only the mean of many is a prediction. A state's shares are as the DFT code divides it among the atoms, and another division would give other shares.", "zero_of_the_shifts": "The blank only adds HfO₂ to HfO₂, which should shift nothing, yet its vacuum step lies 0.26 ± 0.05 V from that of the stack with no layer, for an unknown cause. So the zero of these shifts is unsure by about that much, and those from the blank were mostly more negative than the measured ones.", "threshold_shift_of_all_cells_V": {"mean": -0.467, "standard_error": 0.072, "cells": 124, "mean_from_the_stack_with_no_layer": -0.209}, "r2SCAN": {"vacuum_step_hafnia_less_silica_eV": -0.844, "slab_gap_eV": 2.117, "highest_filled_state_shares": {"O": 0.95, "Si": 0.0, "Hf": 0.05, "Mo": 0.0, "Pb": 0.0}, "lowest_empty_state_shares": {"O": 0.35, "Si": 0.0, "Hf": 0.03, "Mo": 0.62, "Pb": 0.0}, "threshold_shift_V": -0.749, "largest_force_left_eV_per_angstrom": 0.103, "dopants": {"Mo": {"effective_coordination_number": 4.49, "oxygen_bond_angstrom": 1.817, "share_of_its_oxygens_on_Si": 0.08, "share_of_its_oxygens_on_Hf": 0.5}, "Pb": {"effective_coordination_number": 3.43, "oxygen_bond_angstrom": 2.357, "share_of_its_oxygens_on_Si": 0.12, "share_of_its_oxygens_on_Hf": 0.25}}, "Si_O_Si_bridges": 47, "oxygens_on_one_Si": 2, "O_O_bonds": 0}, "structure_from_the_learned_potentials": {"cell_angstrom": [10.5, 10.5, 31.0], "elements": "O O O Si O O Si O O Si Si Si O O Si Si O Si O Si O Si Si Si O O Si O Si O O O Si Si O O Si O O Si O O Si O O O O O O O O O O Si O Si Si O O Si O O O O O O O O Si O O O O O O O Hf Hf Hf Hf Hf Hf O Hf O Hf O O O O Hf O Hf O O O Hf O O Hf O O O O O O Hf Hf O O O O Hf Hf O O O O O O O O O O Hf O O O O O Hf Hf Hf Hf O Hf O Hf O O O O O Hf Mo O O O Pb O O O Mo O O O O O O O O O O O O Mo Mo Mo Mo O Pb O", "tags": "1001000010000011101111011111001000101000010000101111001100011000011101012112222121111112122211222211221111112121212121112122212122112222121212211111111111111111111111111111", "positions_angstrom": [[3.158, 7.124, 18.321], [1.394, 6.51, 7.691], [8.62, 4.161, 5.433], [0.405, 6.509, 11.263], [8.257, 10.079, 8.973], [5.277, 7.773, 5.905], [3.845, 8.242, 6.473], [9.301, 0.424, 6.872], [5.005, 8.373, 10.406], [4.896, 7.31, 9.184], [1.675, 0.043, 9.059], [8.517, 4.153, 8.561], [9.757, 8.275, 7.605], [2.667, 0.768, 8.022], [8.364, 9.94, 10.625], [6.988, 2.222, 11.324], [5.646, 2.326, 12.249], [6.628, 7.547, 6.759], [4.259, 5.96, 9.863], [2.625, 0.186, 12.103], [4.04, 2.214, 10.172], [7.304, 7.539, 12.44], [4.367, 3.67, 6.476], [4.545, 8.289, 11.973], [9.875, 9.952, 11.241], [0.498, 7.776, 12.28], [8.344, 4.915, 11.461], [1.783, 5.688, 11.036], [2.022, 5.938, 6.308], [6.277, 7.185, 8.326], [7.806, 8.512, 11.228], [3.202, 4.806, 6.342], [3.911, 0.792, 7.011], [8.727, 9.536, 7.523], [6.535, 2.587, 9.798], [3.847, 7.892, 8.077], [0.058, 9.316, 12.594], [3.892, 2.138, 6.053], [4.679, 3.568, 8.065], [0.535, 7.675, 8.411], [0.061, 2.708, 6.602], [8.014, 3.373, 11.892], [7.195, 4.681, 6.104], [7.486, 8.92, 6.691], [1.434, 8.998, 8.655], [0.747, 5.16, 5.591], [8.134, 7.45, 13.818], [3.81, 9.864, 6.23], [10.471, 7.093, 9.817], [7.59, 0.719, 11.292], [3.663, 6.95, 12.203], [3.838, 9.656, 12.421], [7.202, 4.192, 7.642], [10.064, 4.243, 6.253], [7.216, 5.967, 11.987], [3.386, 5.677, 11.232], [5.148, 2.332, 8.994], [7.341, 6.294, 6.042], [0.371, 0.977, 8.858], [4.128, 2.659, 11.73], [2.253, 0.083, 10.545], [2.702, 7.331, 5.719], [9.688, 4.899, 7.704], [8.979, 2.593, 8.678], [5.714, 4.137, 5.626], [9.816, 5.45, 11.857], [3.081, 1.696, 12.509], [8.244, 4.976, 9.872], [9.943, 1.676, 7.726], [3.824, 4.247, 11.862], [5.21, 1.019, 8.007], [1.345, 10.223, 12.947], [9.948, 0.843, 25.567], [9.872, 9.718, 21.893], [0.223, 2.933, 17.051], [1.198, 3.237, 23.551], [2.951, 4.654, 24.032], [1.198, 1.991, 25.138], [8.204, 7.236, 25.142], [9.985, 5.624, 20.251], [6.45, 4.655, 24.031], [8.157, 2.915, 21.442], [2.459, 0.228, 18.068], [8.182, 8.332, 21.374], [9.084, 9.295, 19.597], [2.899, 0.353, 20.182], [6.626, 7.035, 21.814], [8.21, 8.485, 23.559], [8.178, 4.357, 20.05], [1.2, 5.764, 23.751], [9.951, 9.9, 24.045], [1.202, 8.486, 23.558], [1.231, 3.024, 21.419], [1.448, 6.742, 20.396], [9.954, 8.532, 25.521], [2.95, 8.534, 25.515], [8.199, 1.989, 25.137], [2.948, 3.286, 25.507], [4.61, 1.572, 19.71], [7.718, 8.392, 18.238], [9.949, 3.285, 25.512], [4.699, 0.516, 23.748], [8.246, 1.194, 20.013], [2.997, 4.622, 17.887], [6.497, 9.789, 21.958], [6.002, 6.813, 18.353], [4.938, 8.362, 21.439], [2.938, 5.422, 19.816], [4.701, 5.768, 23.744], [9.991, 4.344, 21.904], [6.447, 3.285, 25.502], [2.95, 4.378, 21.755], [2.948, 9.902, 24.041], [6.232, 0.316, 20.003], [2.954, 6.091, 25.56], [6.425, 4.347, 21.92], [8.202, 0.512, 23.752], [6.404, 1.877, 21.467], [6.754, 10.288, 18.033], [10.131, 5.665, 18.13], [2.949, 0.846, 25.563], [4.863, 4.354, 19.842], [1.197, 0.514, 23.754], [4.697, 3.242, 23.548], [6.449, 9.903, 24.04], [2.95, 1.795, 21.639], [6.451, 6.092, 25.559], [1.125, 4.304, 19.892], [8.205, 3.236, 23.55], [8.202, 5.765, 23.748], [6.443, 5.673, 20.322], [4.692, 2.998, 21.333], [4.698, 1.992, 25.132], [4.702, 7.238, 25.138], [9.95, 6.09, 25.564], [9.951, 4.652, 24.036], [7.985, 4.213, 16.861], [1.201, 7.237, 25.143], [4.523, 6.102, 16.013], [6.452, 8.534, 25.512], [2.93, 9.353, 21.865], [4.7, 8.49, 23.556], [6.447, 0.845, 25.561], [1.024, 8.339, 21.489], [3.42, 3.916, 16.281], [9.825, 7.124, 21.657], [5.132, 3.553, 15.882], [4.373, 6.663, 20.667], [6.682, 5.265, 15.231], [10.032, 5.208, 15.353], [9.981, 1.81, 21.531], [9.173, 9.108, 16.714], [9.744, 4.476, 16.856], [5.853, 8.087, 12.886], [6.666, 8.72, 19.94], [1.157, 1.638, 19.841], [2.547, 4.563, 14.984], [7.313, 7.597, 16.258], [9.621, 9.443, 13.917], [7.125, 10.088, 15.032], [0.88, 0.339, 15.82], [2.744, 2.23, 16.501], [4.472, 9.616, 19.912], [8.249, 6.846, 19.668], [10.165, 0.648, 18.236], [1.227, 1.196, 17.201], [10.011, 0.472, 20.059], [8.317, 8.849, 15.187], [4.568, 7.292, 17.323], [1.102, 9.718, 20.06], [5.391, 0.55, 16.444], [4.62, 8.897, 16.632]]}, "structure_after_r2SCAN": {"cell_angstrom": [10.5, 10.5, 31.0], "elements": "O O O Si O O Si O O Si Si Si O O Si Si O Si O Si O Si Si Si O O Si O Si O O O Si Si O O Si O O Si O O Si O O O O O O O O O O Si O Si Si O O Si O O O O O O O O Si O O O O O O O Hf Hf Hf Hf Hf Hf O Hf O Hf O O O O Hf O Hf O O O Hf O O Hf O O O O O O Hf Hf O O O O Hf Hf O O O O O O O O O O Hf O O O O O Hf Hf Hf Hf O Hf O Hf O O O O O Hf Mo O O O Pb O O O Mo O O O O O O O O O O O O Mo Mo Mo Mo O Pb O", "tags": "1001000010000011101111011111001000101000010000101111001100011000011101012112222121111112122211222211221111112121212121112122212122112222121212211111111111111111111111111111", "positions_angstrom": [[3.385, 7.434, 18.158], [1.394, 6.51, 7.691], [8.62, 4.161, 5.433], [0.44, 6.532, 11.269], [8.257, 10.079, 8.973], [5.277, 7.773, 5.905], [3.845, 8.242, 6.473], [9.301, 0.424, 6.872], [5.043, 8.379, 10.393], [4.896, 7.31, 9.184], [1.675, 0.043, 9.059], [8.517, 4.153, 8.561], [9.757, 8.275, 7.605], [2.667, 0.768, 8.022], [8.417, 9.982, 10.61], [7.026, 2.251, 11.308], [5.686, 2.344, 12.235], [6.628, 7.547, 6.759], [4.271, 5.965, 9.868], [2.697, 0.21, 12.075], [4.051, 2.234, 10.176], [7.382, 7.613, 12.443], [4.367, 3.67, 6.476], [4.615, 8.315, 11.967], [9.956, 9.988, 11.15], [0.52, 7.816, 12.261], [8.376, 4.956, 11.451], [1.828, 5.727, 11.066], [2.022, 5.938, 6.308], [6.277, 7.185, 8.326], [7.869, 8.562, 11.214], [3.202, 4.806, 6.342], [3.911, 0.792, 7.011], [8.727, 9.536, 7.523], [6.545, 2.589, 9.784], [3.847, 7.892, 8.077], [0.123, 9.374, 12.52], [3.892, 2.138, 6.053], [4.679, 3.568, 8.065], [0.535, 7.675, 8.411], [0.061, 2.708, 6.602], [8.033, 3.416, 11.876], [7.195, 4.681, 6.104], [7.486, 8.92, 6.691], [1.434, 8.998, 8.655], [0.747, 5.16, 5.591], [8.232, 7.59, 13.802], [3.81, 9.864, 6.23], [10.492, 7.084, 9.815], [7.661, 0.763, 11.29], [3.738, 6.977, 12.213], [3.919, 9.696, 12.381], [7.202, 4.192, 7.642], [10.064, 4.243, 6.253], [7.286, 6.035, 12.001], [3.428, 5.703, 11.258], [5.148, 2.332, 8.994], [7.341, 6.294, 6.042], [0.371, 0.977, 8.858], [4.168, 2.684, 11.729], [2.3, 0.096, 10.523], [2.702, 7.331, 5.719], [9.688, 4.899, 7.704], [8.979, 2.593, 8.678], [5.714, 4.137, 5.626], [9.856, 5.461, 11.844], [3.128, 1.718, 12.507], [8.247, 4.997, 9.862], [9.943, 1.676, 7.726], [3.872, 4.269, 11.871], [5.21, 1.019, 8.007], [1.425, 10.23, 12.91], [10.14, 1.199, 25.434], [10.074, 10.088, 21.757], [0.401, 3.258, 16.891], [1.391, 3.593, 23.418], [3.144, 5.01, 23.9], [1.391, 2.347, 25.006], [8.397, 7.592, 25.01], [10.179, 5.984, 20.122], [6.643, 5.011, 23.899], [8.35, 3.272, 21.314], [2.606, 0.581, 17.941], [8.376, 8.705, 21.254], [9.271, 9.656, 19.487], [3.093, 0.704, 20.047], [6.815, 7.4, 21.673], [8.402, 8.841, 23.427], [8.38, 4.709, 19.923], [1.393, 6.12, 23.619], [10.144, 10.256, 23.912], [1.394, 8.842, 23.426], [1.428, 3.392, 21.301], [1.654, 7.108, 20.262], [10.147, 8.888, 25.389], [3.142, 8.89, 25.382], [8.392, 2.345, 25.004], [3.141, 3.642, 25.375], [4.802, 1.931, 19.569], [7.911, 8.728, 18.143], [10.142, 3.641, 25.38], [4.892, 0.872, 23.616], [8.455, 1.563, 19.873], [3.141, 4.948, 17.734], [6.69, 10.154, 21.825], [6.178, 7.195, 18.276], [5.129, 8.718, 21.307], [3.133, 5.782, 19.67], [4.894, 6.124, 23.611], [10.185, 4.7, 21.768], [6.64, 3.641, 25.37], [3.148, 4.736, 21.62], [3.14, 10.258, 23.909], [6.43, 0.685, 19.865], [3.147, 6.447, 25.428], [6.611, 4.702, 21.781], [8.394, 0.868, 23.62], [6.596, 2.239, 21.33], [6.941, 10.629, 17.902], [10.325, 6.008, 17.995], [3.142, 1.202, 25.431], [5.05, 4.712, 19.696], [1.39, 0.87, 23.621], [4.89, 3.598, 23.416], [6.642, 10.259, 23.908], [3.144, 2.154, 21.497], [6.644, 6.448, 25.427], [1.324, 4.66, 19.764], [8.398, 3.592, 23.418], [8.395, 6.121, 23.616], [6.63, 6.031, 20.2], [4.885, 3.356, 21.198], [4.891, 2.348, 25.0], [4.895, 7.594, 25.006], [10.143, 6.446, 25.432], [10.144, 5.008, 23.904], [8.184, 4.51, 16.781], [1.394, 7.593, 25.011], [4.765, 6.363, 15.917], [6.645, 8.89, 25.38], [3.117, 9.718, 21.726], [4.893, 8.846, 23.424], [6.64, 1.201, 25.429], [1.222, 8.696, 21.355], [3.592, 4.224, 16.147], [10.023, 7.491, 21.512], [5.305, 3.791, 15.798], [4.557, 7.02, 20.546], [6.854, 5.451, 15.145], [10.197, 5.524, 15.218], [10.168, 2.153, 21.445], [9.313, 9.383, 16.581], [9.94, 4.806, 16.731], [5.924, 8.141, 12.882], [6.856, 9.091, 19.824], [1.31, 1.983, 19.748], [2.784, 4.898, 14.82], [7.381, 7.901, 16.186], [9.657, 9.615, 13.793], [7.227, 10.353, 14.897], [1.037, 0.634, 15.655], [2.87, 2.562, 16.337], [4.666, 9.977, 19.78], [8.436, 7.197, 19.54], [10.353, 0.989, 18.102], [1.36, 1.498, 17.043], [10.211, 0.84, 19.965], [8.392, 9.092, 15.098], [4.795, 7.623, 17.164], [1.286, 10.072, 19.921], [5.563, 0.87, 16.329], [4.761, 9.21, 16.428]]}, "run_times": ["melt and quench of 2 cells with the learned potential PET-MAD, 64 runs (172 atoms): 2,298 to 9,386 s each on 4 vCPUs (AMD EPYC, Intel Xeon).", "r²SCAN relaxation, 128 runs (172 atoms): 112 to 1,208 s each on 16 vCPUs (AMD EPYC, Intel Xeon).", "HSE06 single point, 4 runs (172 atoms): 526 to 946 s each on 16 vCPUs (AMD EPYC, Intel Xeon)."]}